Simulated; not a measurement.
{"formula": "Rb3Np(PO4)2", "space_group": "P-3m1", "property": "relaxed structure and formation energy", "method": {"name": "r²SCAN+U (U = 1 eV on Np)", "program": "dft", "known_error": "On 18 oxides and halides of Np and Pu in our tests, each left out of the fit of its elements' energies, it missed measured formation enthalpies by 0.04 eV per atom on average, but, partly against estimated enthalpies, it put some halides 0.05 to 0.27 too low."}, "notes": ["A learned potential took the relaxation's first steps, and DFT finished it. No distortion of lower symmetry was looked for, except any that an order of spins or orbitals brings, so the crystal may be unstable against one.", "The values with spin–orbit coupling rest on a further run, with no atom moved and the spins started along c. All the others leave it out.", "The hull is built from a list of measured and predicted phases of these elements, in the same method. Most of those were relaxed by a learned potential and then loosely by DFT, which in a few left the potential's cell as it was.", "The energies of the metals with a U, and of O₂, F₂ and Cl₂, each have a shift that is fitted to measured formation enthalpies.", "A label such as Rb1 counts that element's sites, in the structure's order.", "The formation energy is relative to bcc Rb, Np's fitted energy, black P (measured enthalpies usually start from red P or else from white P, which lies higher) and O₂'s fitted energy.", "Our list of phases has no other structure of this formula, so none was compared.", "The moments on neptunium are the spins alone, without the orbital moment, which opposes the spin and is usually as large or larger. The real moments on neptunium, and their order, may be quite different, or they may vanish.", "Neptunium has no stable isotope, so this crystal is radioactive.", "Its gap is called direct or indirect in the zone of the magnetic cell, which is twice as large as the crystal's primitive cell and folds its bands.", "The formation energy isn't corrected for spin–orbit coupling.", "In our tests on NpO₂ and PuO₂, the gap in r²SCAN+U was 0.9 to 1.4 eV too narrow (against the measured gaps in McCleskey et al., J. Appl. Phys. 113, 013515, 2013).", "With spin–orbit coupling a gap in r²SCAN+U is usually too narrow, so it needn't be nearer the real one than the gap without.", "r²SCAN+U can choose the wrong magnetic order, or give one to a crystal that really has none."], "caution": "Some of these results are doubtful; see the notes after them.", "values": {"formation_energy_eV_per_atom": -2.754, "energy_above_hull_meV_per_atom": 3, "band_gap_eV": 2.7, "gap_is_direct": true, "least_direct_gap_eV": 2.7, "density_g_per_cm3": 4.72, "volume_Å3_per_atom": 17.16, "magnetic_order": "antiferromagnetic", "kind_of_order_is_decided_in_this_method": false, "net_moment_μB_per_formula_unit": 0.0, "band_gap_with_spin_orbit_eV": 2.41, "dimensions_of_bonding": 3, "is_polar": false, "nearest_neighbours_Å": {"P–O": 1.51, "Np–O": 2.37, "Rb–O": 2.7}, "neighbours": {"Rb1": "12 O (6 at 3.28 and 6 at 3.44 Å)", "Rb2": "7 O (1 at 2.70 and 6 at 3.00 Å) [3 more O at 3.57 Å]", "Np": "6 O at 2.37 Å [NpO₆ octahedron]", "P": "4 O (1 at 1.51 and 3 at 1.56 Å)", "O1": "1 P at 1.51 Å and 4 Rb (1 at 2.70 and 3 at 3.44 Å)", "O2": "1 P at 1.56 Å, 1 Np at 2.37 Å and 3 Rb (2 at 3.00 and 1 at 3.28 Å)"}, "shortest_distances_of_other_pairs_Å": {"Rb–Np": 3.89}, "lowest_mixture_of_other_formulas": [{"formula": "Rb3PO4", "space_group": "Pnma", "share_of_atoms": 0.571, "formation_energy_eV_per_atom": -2.431, "structure_is_from": "the Materials Project"}, {"formula": "NpPO4", "space_group": "P2_1/c", "share_of_atoms": 0.429, "formation_energy_eV_per_atom": -3.19, "structure_is_by_analogy": true}], "energy_above_that_mixture_meV_per_atom": 3}, "structure": {"cell": {"a": 5.881, "c": 8.019}, "sites": [["Rb", "1a", 0, 0, 0], ["Rb", "2d", "1/3", "2/3", 0.2642], ["Np", "1b", 0, 0, 0.5], ["P", "2d", "1/3", "2/3", 0.7394], ["O", "2d", "1/3", "2/3", 0.9275], ["O", "6i", 0.1904, 0.8096, 0.67]], "relaxed_in": "r²SCAN+U (U = 1 eV on Np)", "before_relaxation": {"source": "a calculated one from the Alexandria database", "space_group": "P-3m1", "cell": {"a": 5.859, "c": 8.296}, "sites": [["Rb", "1a", 0, 0, 0], ["Rb", "2d", "1/3", "2/3", 0.247], ["Np", "1b", 0, 0, 0.5], ["P", "2d", "1/3", "2/3", 0.733], ["O", "2d", "1/3", "2/3", 0.917], ["O", "6i", 0.1881, 0.8119, 0.6673]]}}, "notes_on_the_results": {"notes": ["The lowest orders that were compared lie within 1 meV per magnetic atom of each other, so in this method the crystal would order only below about 10 K, if at all, unless other pairs of spins couple more strongly.", "Through its 6 O, Np shares corners with 6 P. Through its 4 O, P shares corners with 3 Np. That count leaves out Rb.", "The magnetic order is undecided, since the lowest states are too close to rank with confidence.", "The gap depends on the order: in r²SCAN+U and on the same k-points, another state, with a net moment of 4.0 μB per formula unit, has a gap that is 0.07 eV narrower.", "Occupations of the f shells' natural orbitals, out of 1 for each spin, with U = 1 eV on Np: Np, majority 1.00 × 2, 0.99 × 2, 0.05, 0.02 × 2 and minority 0.04, 0.03 × 2, 0.02 × 2, 0.01, 0.00. These 5f orbitals are found without spin–orbit coupling, which would mix them, so the real states are combinations of them.", "The electrons with a U may settle in several states, and this is the lowest that a search found in this cell."]}, "run_times": {"relaxation_and_ground_state": ["The learned potential PET-OMat, first guess at the structure, which DFT may not use (14 atoms): 8 s on 4 vCPUs (Intel Xeon).", "r²SCAN+U single point, 7 runs (spin-polarised): from 15 s (14 atoms, 48 k-points) to 45 s (28 atoms, 12 k-points, light settings) on 4 vCPUs (Intel Xeon), summing to 3.4 min.", "r²SCAN+U single point, 4 runs (spin-polarised): from 8 s (14 atoms, 240 k-points) to 2.2 min (28 atoms, 120 k-points) on 16 vCPUs, summing to 3.1 min.", "r²SCAN+U search for the lowest filling of the orbitals, 2 runs (spin-polarised, light settings): 28 s (14 atoms, 18 k-points) and 40 s (28 atoms, 8 k-points) on 4 vCPUs (Intel Xeon).", "r²SCAN+U relaxation (14 atoms, 48 k-points, spin-polarised, 10 steps): 48 s on 16 vCPUs (Intel Xeon).", "r²SCAN+U single point with band energies, 3 runs (28 atoms, spin-polarised): from 39 s (18 k-points, bands at 11 k-points) to 1.9 min (120 k-points, bands at 12 k-points) on 16 vCPUs (Intel Xeon), summing to 3.8 min.", "r²SCAN+U+SOC single point with band energies, 2 runs (28 atoms, 18 k-points): 4.8 min (bands at 11 k-points) and 41 min (with a search for the band edges over many further k-points) on 16 vCPUs (Intel Xeon).", "Together these used 15 vCPU-hours."]}}